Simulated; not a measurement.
{"formula": "PbO", "space_group": "P4/nmm", "property": "point defect", "of": {"defect": "Li on Pb's site"}, "method": {"name": "HSE06 supercell at one k-point, with the atoms relaxed from where r²SCAN+rVV10 left them after a search in PBEsol, and corrected for its size, with r²SCAN+rVV10's changes of energy in a larger supercell of 100 atoms", "program": "VASP 6.6.1, with our DFT code for the band gap and the permittivities, and pydefect 0.10.1 for the correction", "known_error": "Only two deep acceptors' levels were checked, which were 0.06 and 0.13 eV deeper than measured; those tests had no larger supercell and no relaxation in the hybrid."}, "notes": ["Charges from +1 to −1 were calculated, in a supercell of 48 atoms whose images lie 10.2 Å apart. There, at one mean-value k-point, away from Γ, VASP relaxed eight defect structures with PBEsol, and then, with r²SCAN+rVV10, the best at each charge that the defect held. A relaxation stops, often at its first step in the second functional, once it is predicted to gain under 4 meV more in the first or 8 meV in the second, and that gain is counted. One that runs out of steps may have up to 50 meV left. The size correction (after Kumagai and Oba) uses a static permittivity of 8.5 to 19.5 by axis.", "Only the nearest neighbours are listed, so longer bonds may be left out.", "The remaining notes are on the crystal's structure and ground state.", "The gap in r²SCAN+rVV10 is typically 20 to 30% too narrow, by our tests."], "caution": "Some of these results are doubtful; see the notes after them.", "values": {"host_band_gap_eV": 1.96, "stable_charges": [0, -1], "further_charges_may_be_stable": true, "transition_levels": [{"charges": "0/-1", "above_valence_band_eV": null, "below_conduction_band_eV": null}]}, "structure": {"origin_choice": 2, "cell": {"a": 3.979, "c": 5.012}, "sites": [["Pb", "2c", 0.25, 0.25, 0.2363], ["O", "2a", 0.75, 0.25, 0]], "relaxed_in": "r²SCAN+rVV10", "starting_structure": "a measured one from the Crystallography Open Database"}, "ground_state": {"method": "r²SCAN+rVV10", "program": "our DFT code", "energy_above_hull_meV_per_atom": 0, "magnetic_order": "none"}, "notes_on_the_results": {"notes": ["VASP then relaxed the perfect cell and three of the defect's structures in HSE06, on the same lattice but without dispersion forces. The perfect cell's atoms moved by up to 0.02 Å, which gained 0.07 eV, and the defect's structures were given the same moves beforehand. The valence-band top is the perfect cell's highest level, moved by r²SCAN's step from its k-point to the true top. The gap of 1.96 eV is HSE06's by our DFT code on r²SCAN's structure, plus the 0.07 eV by which relaxing widened it at the cell's k-point. These values leave out spin–orbit coupling, which narrows the ground state's gap by 0.05 eV.", "With r²SCAN+rVV10, VASP also relaxed the states that are stable or nearly so in a larger supercell, of 100 atoms whose images lie 12.9 Å apart, and corrected them likewise. That changed their energies by −0.01 eV at −1. HSE06 wasn't run in that cell, and its energies at those charges are given the same changes.", "As the Fermi level rises through the gap, the defect's charge goes from 0 to −1. (0/−1) isn't settled: at a charge of 0, no state was found that holds its hole, but with a calculated band mass of 4.4 free-electron masses that would be bound too tightly for a hydrogen-like model. It isn't known whether the defect can turn positive.", "Counting from the valence-band top, the study from r²SCAN+rVV10's energies, in HSE06's gap of 1.89 eV on r²SCAN's structure, has (0/−1) not settled.", "At a charge of −1, it has 4 O at 2.04 Å, where Pb had 4 O at 2.31 Å, and lies 0.8 Å off the site.", "At a charge of +1 it can rearrange, but the best such structure that was found misses being stable by 0.53 eV where it comes nearest: it has 4 O at 1.90 to 1.97 Å, where Pb had 4 O at 2.31 Å, and lies 0.7 Å off the site, and 2 O atoms have moved 0.6 to 0.8 Å towards the defect's site, and two O have formed a bond of 1.52 Å.", "In HSE06 some of the charge is in a band at a charge of 0, so that state is left out.", "The defect's own relaxation in HSE06 gained 0.04 eV at +1 and 0.01 eV at −1.", "These further numbers aren't settled. A state at a charge of 0 isn't counted, since some of the charge is in a band. If it is counted, then by HSE06's own states, at +1, 0 and −1, (0/−1) lies 0.17 eV above the valence-band top. The energy of so spread a hole depends on the cell. At its one k-point, the perfect crystal's highest filled level lies 0.08 eV below the valence-band top, and the hole gains up to 0.14 eV by exchange with itself."]}, "run_times": {"this_property": ["Our DFT code, r²SCAN single point, 2 runs (4 atoms): 4 s (108 k-points) and 4 s (490 k-points) on 4 vCPUs (Intel Xeon).", "Our DFT code, r²SCAN single point with band energies, 3 runs (4 atoms): from 3 s (108 k-points, bands at 89 k-points) to 5 s (216 k-points, bands at 4 k-points) on 4 vCPUs, summing to 12 s.", "Our DFT code, HSE06 single point with band energies (4 atoms, 108 k-points, bands at 1 k-point): 11 s on 16 vCPUs (AMD EPYC).", "Our DFT code, r²SCAN DFPT Γ-point phonons, permittivity and Born charges with their ground state (4 atoms, 192 k-points, further k-points of its own for the field's response): 22 s on 4 vCPUs (AMD EPYC).", "pydefect, finite-size charge corrections, 13 runs: 2 to 3 s each on 4 vCPUs, summing to 33 s.", "Its runs, timed or not, include those on the perfect crystal, and the semilocal search for the defect's structures."]}}